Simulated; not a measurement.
{"formula": "SrCu3", "space_group": "R-3m", "property": "relaxed structure and formation energy", "method": {"name": "r²SCAN", "program": "dft", "known_error": "On alloys and other crystals with few anions or none in our tests, it missed measured formation enthalpies by 0.05 eV per atom and volumes by 1.5% on average. Its competing phases and elements may have used any of our builds. Put on one zero, their energies agreed within 0.13 meV per atom in nine of ten, but about one magnetic run in fifty ended in another state."}, "notes": ["A learned potential took the relaxation's first steps, and DFT finished it. No distortion of lower symmetry was looked for, except any that an order of spins or orbitals brings, so the crystal may be unstable against one.", "The hull is built from a list of measured and predicted phases of these elements, in the same method. Most of those were relaxed by a learned potential and then loosely by DFT, which in a few left the potential's cell as it was.", "In our tests the cohesive energies of 22 transition metals missed by 0.4 eV per atom on average, and a compound carries its elements' errors in proportion.", "The states at the Fermi level are averaged over about 0.1 eV.", "A label such as Cu1 counts that element's sites, in the structure's order.", "The formation energy is relative to fcc Sr (ferromagnetic in r²SCAN, unlike the real metal; the moments lower that metal by about 8 meV per Sr atom) and fcc Cu.", "Our list of phases has no other structure of this formula, so none was compared."], "structure": {"cell": {"a": 4.174, "c": 15.706}, "sites": [["Sr", "3a", 0, 0, 0], ["Cu", "3b", 0, 0, 0.5], ["Cu", "6c", 0, 0, 0.1894]], "relaxed_in": "r²SCAN", "before_relaxation": {"source": "a calculated one from the Open Quantum Materials Database", "space_group": "R-3m", "cell": {"a": 4.193, "c": 15.459}, "sites": [["Sr", "3a", 0, 0, 0], ["Cu", "3b", 0, 0, 0.5], ["Cu", "6c", 0, 0, 0.1936]]}}, "values": {"formation_energy_eV_per_atom": -0.063, "energy_above_hull_meV_per_atom": 0, "cohesive_energy_eV_per_atom": 3.43, "band_gap_eV": 0.0, "states_at_fermi_level_per_eV_per_atom": 0.35, "unenhanced_sommerfeld_coefficient_mJ_per_K2_per_mol_of_atoms": 0.82, "density_g_per_cm3": 5.85, "volume_Å3_per_atom": 19.75, "magnetic_order": "none", "dimensions_of_bonding": 3, "is_polar": false, "nearest_neighbours_Å": {"Cu–Cu": 2.44, "Sr–Cu": 2.97}, "neighbours": {"Sr": "14 Cu (2 at 2.97, 6 at 3.30 and 6 at 3.56 Å)", "Cu1": "6 Cu at 2.44 Å and 6 Sr at 3.56 Å [distorted icosahedron]", "Cu2": "6 Cu (3 at 2.44 and 3 at 2.51 Å) and 4 Sr (1 at 2.97 and 3 at 3.30 Å)"}, "lowest_mixture_of_other_formulas": [{"formula": "SrCu5", "space_group": "P6/mmm", "share_of_atoms": 0.75, "formation_energy_eV_per_atom": -0.048, "structure_is_from": "the Materials Project"}, {"formula": "SrCu", "space_group": "P6_3/mmc", "share_of_atoms": 0.25, "formation_energy_eV_per_atom": -0.076, "structure_is_from": "the Materials Project"}], "energy_above_that_mixture_meV_per_atom": -8}, "notes_on_the_results": {"notes": ["The relaxed crystal is itself among the listed phases, one from OQMD.", "No lower state came from starting with parallel spins."]}, "run_times": {"relaxation_and_ground_state": ["The learned potential PET-MAD, first guess at the structure, which DFT may not use (4 atoms): 11 s on 4 vCPUs (AMD EPYC).", "r²SCAN single point, 4 runs (4 atoms): from 7 s (500 k-points, light settings) to 11 s (500 k-points, spin-polarised, light settings) on 4 vCPUs (AMD EPYC), summing to 34 s.", "r²SCAN relaxation (4 atoms, 675 k-points, 7 steps): 18 s on 4 vCPUs (AMD EPYC).", "r²SCAN relaxation (4 atoms, 2,560 k-points, 4 steps): 10 s on 16 vCPUs (AMD EPYC).", "r²SCAN single point with band energies (4 atoms, 675 k-points, bands at 264 k-points): 14 s on 4 vCPUs (AMD EPYC).", "Together these used 7.8 vCPU-minutes."]}}